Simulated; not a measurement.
{"formula": "BaSc2P2", "space_group": "I4/mmm", "property": "electric field gradients and quadrupole couplings", "method": {"name": "r²SCAN+rVV10", "program": "dft", "known_error": "In our tests on 74 crystals, none a known magnet or with a U, 83 quadrupole couplings lay typically 10% from the measured ones, but small ones can be far off, and in four salts with nearly degenerate d orbitals Fe's Mössbauer splittings were mostly 1.6 to 3 times too large."}, "notes": ["The gradients are for atoms at rest. Vzz is the tensor's principal value of largest size. A coupling is the size of eQVzz/h, for the isotope's tabulated quadrupole moment Q (Stone, IAEA, INDC(NDS)-0833, 2021).", "The gradients are those of the magnetic state, whose order, uneven filling of the orbitals or slight distortion can give a site a gradient or an asymmetry that the structure's symmetry forbids. Where it makes a site's atoms differ, the largest is given. An NQR line leaves out the hyperfine field of that order, which would split it.", "The remaining notes are on the crystal's structure and ground state.", "r²SCAN+rVV10 can give a metal moments that are too large, or that the real one lacks, and can choose the wrong order."], "caution": "Some of these results are doubtful; see the notes after them.", "structure": {"cell": {"a": 4.321, "c": 13.433}, "sites": [["Ba", "2a", 0, 0, 0], ["Sc", "4d", 0, 0.5, 0.25], ["P", "4e", 0, 0, 0.3626]], "relaxed_in": "r²SCAN+rVV10", "starting_structure": "a calculated one from the Alexandria database"}, "values": {"sites": {"Ba": {"Vzz_1e21_V_per_m2": -4.71, "asymmetry": 0.0, "isotope": "137Ba", "quadrupole_coupling_size_MHz": 26.9, "highest_NQR_line_MHz": 13.4}, "Sc": {"Vzz_1e21_V_per_m2": 1.86, "asymmetry": 0.0, "Vzz_axis": "along c", "isotope": "45Sc", "quadrupole_coupling_size_MHz": 9.89, "highest_NQR_line_MHz": 2.12}, "P": {"Vzz_1e21_V_per_m2": 1.31, "asymmetry": 0.0}}}, "ground_state": {"method": "r²SCAN+rVV10", "program": "dft", "energy_above_hull_meV_per_atom": 91, "magnetic_order": "antiferromagnetic"}, "notes_on_the_results": {"notes": ["At Ba and P, a coarser mesh of k-points may change the gradient by up to a quarter, or by 0.04 × 10²¹ V/m² where it is small."]}, "run_times": {"this_property": ["r²SCAN+rVV10 single point with electric field gradients, 2 runs (10 atoms, spin-polarised): 32 s (1,536 k-points) and 39 s (726 k-points) on 16 vCPUs (Intel Xeon)."]}}